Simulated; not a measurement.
{"formula": "Cs4AgAuAs2", "space_group": "C2/m", "property": "Bader charges", "method": {"name": "r²SCAN+rVV10, with Bader's analysis of the density", "program": "our DFT code", "known_error": "In our tests on over 100 crystals, our DFT code's and VASP's mean charges of an element differed by 0.01 e in the median, and by about 0.3 e at most, in perchlorates, where our DFT code's match a calculation with all the electrons."}, "notes": ["A Bader charge is not an oxidation state: in a salt it's usually smaller, and in an alloy it also counts how the atoms share the space.", "Our own script averages the atoms' charges, and gives any maximum of the density on a bond between two like atoms of a non-metal or metalloid to those atoms.", "The values leave out spin–orbit coupling."], "caution": "The crystal's structure or ground state is in some doubt; see the notes after the results.", "values": {"mean_charges_e": {"Cs": 0.7, "Ag": -0.19, "Au": -0.57, "As": -1.02}, "mean_basin_volumes_Å3": {"Cs": 37.1, "Ag": 28.7, "Au": 32.6, "As": 36.3}}, "structure": {"cell": {"a": 7.983, "b": 11.017, "c": 6.422, "beta": 90.19}, "sites": [["Cs", "8j", 0.1493, 0.329, 0.7481], ["Ag", "2a", 0, 0, 0], ["Au", "2c", 0, 0, 0.5], ["As", "4i", 0.2428, 0, 0.748]], "relaxed_in": "r²SCAN+rVV10", "starting_structure": "a calculated one from the Open Quantum Materials Database"}, "ground_state": {"method": "r²SCAN+rVV10", "program": "our DFT code", "energy_above_hull_meV_per_atom": 0, "magnetic_order": "none"}, "notes_on_the_results": {"notes": ["The remaining notes are on the crystal's structure and ground state.", "At its size, the gap in r²SCAN+rVV10 is typically 20 to 40% too narrow, by our tests, and can be under half the real one."]}, "run_times": {"this_property": ["Our DFT code, r²SCAN+rVV10 single point with Bader charges (8 atoms, 144 k-points): 50 s on 4 vCPUs (Intel Xeon)."]}}